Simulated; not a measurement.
{"formula": "PdZn2Al", "space_group": "P6_3/mmc", "property": "electric field gradients and quadrupole couplings", "method": {"name": "r²SCAN", "program": "our DFT code", "known_error": "In our tests on 74 crystals, 83 quadrupole couplings of various elements lay typically 10% from the measured ones, and within 25% four times in five, though small ones can be far off."}, "notes": ["The gradients are for atoms at rest. Vzz is the tensor's principal value of largest size. A coupling is the size of eQVzz/h, for the isotope's tabulated quadrupole moment Q (Stone, IAEA, INDC(NDS)-0833, 2021).", "The gradient at Pd is what is left of large parts that cancel. In our repeats of gradients over 0.3 × 10²¹ V/m² that passed our other checks, our DFT code's and VASP's sizes differed by over a quarter at 3 of 36 sites of Pd and 12 of 55 of Pt."], "caution": "Some of these results are doubtful; see the notes after them.", "values": {"sites": {"Pd": {"Vzz_1e21_V_per_m2": -4.33, "asymmetry": 0.0, "isotope": "105Pd", "quadrupole_coupling_size_MHz": 69.1, "highest_NQR_line_MHz": 20.7}, "Zn": {"Vzz_1e21_V_per_m2": -2.77, "asymmetry": 0.0, "isotope": "67Zn", "quadrupole_coupling_size_MHz": 8.18, "highest_NQR_line_MHz": 2.45}, "Al": {"Vzz_1e21_V_per_m2": 5.2, "asymmetry": 0.0, "Vzz_axis": "along c", "isotope": "27Al", "quadrupole_coupling_size_MHz": 18.4, "highest_NQR_line_MHz": 5.53}}}, "structure": {"cell": {"a": 4.233, "c": 7.873}, "sites": [["Pd", "2c", "1/3", "2/3", 0.25], ["Zn", "4f", "1/3", "2/3", 0.5789], ["Al", "2b", 0, 0, 0.25]], "relaxed_in": "r²SCAN", "starting_structure": "a calculated one from the Alexandria database"}, "ground_state": {"method": "r²SCAN", "program": "our DFT code", "energy_above_hull_meV_per_atom": 67, "magnetic_order": "none"}, "notes_on_the_results": {"notes": ["By Löwdin's projections, Al's p orbital along the axis of Vzz holds 0.76 electrons, and the two across it 1.03 each on average. These counts move charge from anions to cations, so they compare only between sites with like neighbours, and to about 0.03 electron. In our tests such counts followed large changes of a gradient, but not always those of about 10%.", "At Pd and Zn, a coarser mesh of k-points may change the gradient by up to a quarter, or by 0.04 × 10²¹ V/m² where it is small."]}, "run_times": {"this_property": ["Our DFT code, r²SCAN single point with electric field gradients (8 atoms, 3,971 k-points): 8 s on 16 vCPUs (AMD EPYC).", "Our DFT code, r²SCAN single point with electric field gradients (8 atoms, 1,800 k-points): 16 s on 4 vCPUs (AMD EPYC).", "Our DFT code, r²SCAN single point (8 atoms, 1,008 k-points): 10 s on 4 vCPUs (AMD EPYC).", "Together these used 3.9 vCPU-minutes."]}}